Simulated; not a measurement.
{"formula": "C14H26CuO20S2", "space_group": "P-1", "property": "refractive index and optical absorption", "method": {"name": "r²SCAN+rVV10 by independent particles, moved to HSE06's gap, without excitons, local fields, phonons or spin–orbit coupling", "program": "dft", "known_error": "We have no test on magnets, and in our tests on 54 other crystals with direct gaps over 1.2 eV, it missed the refractive index measured below the gap by 3% on average."}, "notes": ["The onsets share the error of HSE06's gap. In our tests on nine magnetic oxides of copper, HSE06's gap was always wider than the measured one, by 1.4 eV on average.", "Coordinates of k are in the reciprocal axes of the conventional cell.", "The remaining notes are on the crystal's structure and ground state.", "r²SCAN binds monovalent Cu in oxides too weakly against divalent Cu and the metal, by about 0.1 eV for each Cu atom in our test against measurement. So it makes Cu₂O unstable against CuO and Cu, though the real one is stable.", "Without a U, the gap in r²SCAN+rVV10 of a compound with moments on an open d shell can be several times too narrow.", "r²SCAN+rVV10 can choose the wrong magnetic order, or give one to a crystal that really has none."], "caution": "Some of these results are doubtful; see the notes after them.", "structure": {"cell": {"a": 6.717, "b": 6.867, "c": 13.258, "alpha": 91.98, "beta": 89.48, "gamma": 110.57}, "sites": [["Cu", "1a", 0, 0, 0], ["H", "2i", 0.0506, 0.3093, 0.1207], ["H", "2i", 0.0639, 0.2691, 0.8382], ["H", "2i", 0.141, 0.0668, 0.433], ["H", "2i", 0.1847, 0.7684, 0.9213], ["H", "2i", 0.1907, 0.3417, 0.6673], ["H", "2i", 0.2059, 0.2532, 0.2736], ["H", "2i", 0.2744, 0.2251, 0.8444], ["H", "2i", 0.2578, -0.009, 0.1366], ["H", "2i", 0.3123, 0.523, 0.921], ["H", "2i", 0.3443, 0.8345, 0.4397], ["H", "2i", 0.3405, 0.6309, 0.0274], ["H", "2i", 0.3644, 0.9563, 0.6835], ["H", "2i", 0.4029, 0.1661, 0.0622], ["C", "2i", 0.1876, 0.2345, 0.434], ["C", "2i", 0.2078, 0.3443, 0.5266], ["C", "2i", 0.2226, 0.3393, 0.3449], ["C", "2i", 0.2657, 0.5632, 0.5284], ["C", "2i", 0.2783, 0.5558, 0.3469], ["C", "2i", 0.2893, 0.6777, 0.6258], ["C", "2i", 0.2998, 0.6669, 0.4378], ["O", "2i", 0.0679, 0.8159, 0.9004], ["O", "2i", 0.1702, 0.2379, 0.6108], ["O", "2i", 0.1772, 0.2739, 0.885], ["O", "2i", 0.1763, 0.8135, 0.2376], ["O", "2i", 0.2707, 0.0416, 0.068], ["O", "2i", 0.2591, 0.5917, 0.7076], ["O", "2i", 0.271, 0.5363, 0.1513], ["O", "2i", 0.3465, 0.8808, 0.6174], ["O", "2i", 0.3634, 0.6618, 0.9558], ["O", "2i", 0.4585, 0.1655, 0.7693], ["S", "2i", 0.3188, 0.6927, 0.2345]], "relaxed_in": "r²SCAN+rVV10", "starting_structure": "a measured one from the Crystallography Open Database"}, "values": {"refractive_index_at_long_wavelengths": 1.64, "electronic_permittivity": 2.68, "refractive_index_at_589_nm": 1.66, "refractive_index_at_589_nm_by_polarisation": {"at 5° from a": 1.5, "at 19° from b": 1.71, "at 10° from c": 1.76}, "birefringence_at_long_wavelengths": 0.236, "birefringence_at_589_nm": 0.26, "abbe_number": 36, "onset_of_direct_absorption_at_1_per_μm_eV": 5.16, "onset_above_band_gap_eV": 1.67, "onset_of_direct_absorption_at_10_per_μm_eV": 5.25, "direct_absorption_at_589_nm_per_μm": 0, "efficiency_of_an_ideal_solar_cell_0.5_μm_thick_by_direct_absorption_percent": 0.1}, "ground_state": {"method": "r²SCAN+rVV10", "program": "dft", "energy_above_hull_meV_per_atom": 116, "magnetic_order": "ferromagnetic", "kind_of_order_is_decided_in_this_method": false}, "notes_on_the_results": {"notes": ["Every transition is moved up by 1.76 eV, which makes the least direct gap 3.50 eV, as in HSE06. That is also its band gap, to within 0.02 eV.", "The transition across r²SCAN+rVV10's least direct gap, at the zone-boundary point k = (0, 0.5, 0), is forbidden or nearly so: its Kane energy 2|p|²/m is under 0.01 eV. The first transition at that point whose mean Kane energy is 1 eV or more lies 1.78 eV higher.", "Direct absorption that is under 1 per μm, but can still matter in a thick piece, begins at the least direct gap of 3.50 eV.", "Some polarisation reaches 1 per μm at 4.63 eV, and each has done so by 5.72 eV. But they don't all reach it at once until 5.91 eV.", "Up to 11 eV, the mean ε₂, smoothed by 0.1 eV, has 5 peaks, of which the lowest in energy and the most prominent are 1.6 at 5.4 eV, 5.1 at 6.3 eV, 1.8 at 7.5 eV and 1.5 at 10.0 eV.", "The shift exceeds the gap that it corrects, so the strength of the absorption near the edge is uncertain. Where that absorption is strong, the index is uncertain too, even at long wavelengths. In a magnet one shift for all transitions is crude, and those within an ion's own shell, which colour many such crystals, are missing. Local fields, which are strong in a molecule or a molecular ion, would lower the index most along its bonds, and can halve the birefringence, though they hardly changed a carbonate's.", "The remaining notes are on the crystal's structure and ground state.", "Its volume ends 6% smaller than in the measured structure from which it began. The calculation leaves out thermal and zero-point expansion.", "The magnetic order is undecided, since the lowest states are too close to rank with confidence."]}, "run_times": {"this_property": ["HSE06 single point with band energies (63 atoms, 12 k-points, bands at 7 k-points, spin-polarised): 2.3 min on 16 vCPUs (Intel Xeon).", "r²SCAN+rVV10 single point with independent-particle optics (63 atoms, 80 k-points, 261 bands, k·p interpolation between the k-points, spin-polarised): 1.9 min on 16 vCPUs (AMD EPYC).", "r²SCAN+rVV10 single point with independent-particle optics (63 atoms, 80 k-points, 1 k-point for the optics, 80 empty bands, spin-polarised): 2.0 min on 16 vCPUs (AMD EPYC).", "Together these used 98 vCPU-minutes."]}}